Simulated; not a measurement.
{"formula": "KSc2InS4", "space_group": "P-6m2", "property": "spin–orbit splittings at the band edges", "method": {"name": "r²SCAN with spin–orbit coupling", "program": "dft", "known_error": "In our tests on 11 semiconductors with no atom heavier than tellurium, r²SCAN's split-off energies were typically 5% under the measured ones (in Carrier and Wei, arXiv:cond-mat/0403409), while its gaps are usually too narrow, and its spin splittings have had only one test against measurement (Sakano et al., arXiv:1205.3005)."}, "notes": ["The bands, and so the gap, were made self-consistent with spin–orbit coupling, with no atom moved.", "The remaining notes are on the crystal's structure and ground state.", "The gap in r²SCAN is typically 20 to 30% too narrow, by our tests."], "structure": {"cell": {"a": 3.782, "c": 14.712}, "sites": [["K", "1a", 0, 0, 0], ["Sc", "2h", "1/3", "2/3", 0.2485], ["In", "1f", "2/3", "1/3", 0.5], ["S", "2g", 0, 0, 0.3454], ["S", "2i", "2/3", "1/3", 0.1524]], "relaxed_in": "r²SCAN", "starting_structure": "a calculated one from the Open Quantum Materials Database"}, "values": {"r²SCAN_gap_without_the_coupling_eV": 1.4, "r²SCAN_gap_with_the_coupling_eV": 1.39, "valence_top_at": "A", "conduction_bottom_at": "M", "valence_spin_splitting_meV": 0, "valence_spin_splitting_coefficient_α_eV_Å": "under 0.05", "conduction_spin_splitting_meV": 0, "conduction_spin_splitting_coefficient_α_eV_Å": 0.07}, "ground_state": {"method": "r²SCAN", "program": "dft", "energy_above_hull_meV_per_atom": 35, "magnetic_order": "none"}, "notes_on_the_results": {"notes": ["Without the coupling, neither edge is a threefold level that lies clear of the other bands, so no split-off energy is given.", "Spins at the valence edge: the band's two branches lie within 1 meV of each other. Near A they have no splitting that is linear in k, or one with a coefficient under 0.05 eV Å.", "Spins at the conduction edge: the band's two branches lie within 1 meV of each other. Near M they part by 2αk, with a linear coefficient α of 0.07 eV Å along [0 0 1], under 0.05 along [0 1 0], and next to nothing at right angles to both. The spins mix Rashba's pattern with Dresselhaus's. Their component along any one axis makes up at most 86% of their squared length, with each direction of k weighted by its splitting squared. The points that are equivalent to it, or nearly, have other axes, and over them all the share is 43%. Rashba's pattern makes up 15% of the spins' squared length, with the same weights."]}, "run_times": {"this_property": ["r²SCAN+SOC single point with band energies (8 atoms, 72 k-points, with a search for the band edges over many further k-points): 16 s on 16 vCPUs (Intel Xeon)."]}}